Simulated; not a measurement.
{"formula": "Cs3Cr2I9", "space_group": "P6_3/mmc", "property": "electric field gradients and quadrupole couplings", "method": {"name": "r²SCAN+U+rVV10 (U = 1 eV on Cr)", "program": "dft", "known_error": "In our tests on 74 crystals, none a known magnet or with a U, 83 quadrupole couplings lay typically 10% from the measured ones, but small ones can be far off, and in four salts with nearly degenerate d orbitals Fe's Mössbauer splittings were mostly 1.6 to 3 times too large."}, "notes": ["The gradients are for atoms at rest. Vzz is the tensor's principal value of largest size. A coupling is the size of eQVzz/h, for the isotope's tabulated quadrupole moment Q (Stone, IAEA, INDC(NDS)-0833, 2021). A site's number counts its element's sites in the structure's order.", "Spin–orbit coupling is left out, which can move the gradients at and beside I. In our tests it moved some heavy elements' by next to nothing, and Bi's in Bi₂Se₃ by over half.", "The gradients are those of the magnetic state, whose order, uneven filling of the orbitals or slight distortion can give a site a gradient or an asymmetry that the structure's symmetry forbids. Where it makes a site's atoms differ, the largest is given. An NQR line leaves out the hyperfine field of that order, which would split it.", "The remaining notes are on the crystal's structure and ground state.", "In our tests on five chlorides and bromides, the gap in r²SCAN with a U was up to 1.5 eV too narrow.", "With spin–orbit coupling a gap in r²SCAN+U+rVV10 is usually too narrow, so it needn't be nearer the real one than the gap without.", "r²SCAN+U+rVV10 can choose the wrong magnetic order, or give one to a crystal that really has none."], "caution": "The crystal's structure or ground state is in some doubt; see the notes after the results.", "values": {"sites": {"Cs1": {"Vzz_1e21_V_per_m2": -1.83, "asymmetry": 0.0, "isotope": "133Cs", "quadrupole_coupling_size_MHz": 0.151, "highest_NQR_line_MHz": 0.032}, "Cs2": {"Vzz_1e21_V_per_m2": 3.34, "asymmetry": 0.0, "isotope": "133Cs", "quadrupole_coupling_size_MHz": 0.277, "highest_NQR_line_MHz": 0.059}, "Cr": {"Vzz_1e21_V_per_m2": -0.1, "asymmetry": 0.24, "isotope": "53Cr", "quadrupole_coupling_size_MHz": 0.361, "highest_NQR_line_MHz": 0.182}, "I1": {"Vzz_1e21_V_per_m2": -33.7, "asymmetry": 0.26, "Vzz_axis": "at right angles to c", "isotope": "127I", "quadrupole_coupling_size_MHz": 561, "highest_NQR_line_MHz": 166}, "I2": {"Vzz_1e21_V_per_m2": 43.7, "asymmetry": 0.02, "Vzz_axis": "towards a neighbouring Cr", "isotope": "127I", "quadrupole_coupling_size_MHz": 728, "highest_NQR_line_MHz": 218}}}, "structure": {"cell": {"a": 8.03, "c": 20.145}, "sites": [["Cs", "2b", 0, 0, 0.25], ["Cs", "4f", "1/3", "2/3", 0.0734], ["Cr", "4f", "1/3", "2/3", 0.6615], ["I", "6h", 0.5089, 0.0178, 0.25], ["I", "12k", 0.1713, 0.3426, 0.5882]], "relaxed_in": "r²SCAN+U+rVV10 (U = 1 eV on Cr)", "starting_structure": "a measured one from the Crystallography Open Database"}, "ground_state": {"method": "r²SCAN+U+rVV10", "program": "dft", "energy_above_hull_meV_per_atom": 0, "magnetic_order": "antiferromagnetic"}, "notes_on_the_results": {"notes": ["By Löwdin's projections, I1's p orbital along the axis of Vzz holds 1.87 electrons, and the two across it 1.70 each on average; I2's p orbital along the axis of Vzz holds 1.59 electrons, and the two across it 1.85 each on average. These counts move charge from anions to cations, so they compare only between sites with like neighbours, and to about 0.03 electron. In our tests such counts followed large changes of a gradient, but not always those of about 10%.", "The remaining notes are on the crystal's structure and ground state.", "The ground state's band edges weren't searched for again with spin–orbit coupling, so its gap with that may be too wide."]}, "run_times": {"this_property": ["r²SCAN+U+rVV10 single point with electric field gradients (56 atoms, 36 k-points, spin-polarised): 3.8 min on 32 vCPUs (AMD EPYC).", "r²SCAN+U+rVV10 single point (56 atoms, 36 k-points, spin-polarised): 7.5 min on 32 vCPUs (AMD EPYC).", "Together these used 6.0 vCPU-hours."]}}